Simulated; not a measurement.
{"formula": "Na2B2Se7", "space_group": "C2/c", "property": "band gap under pressure", "method": {"name": "r²SCAN, from cells of slightly less and more volume with the shape and atoms relaxed, at 0 K", "program": "dft", "known_error": "In our tests of r²SCAN on nine mostly stiff crystals without moments, the gap's dE/d ln V was on average 1.0 eV from the measured one and its dE/dP 7 meV per GPa, though a soft crystal's error per GPa can be many times that."}, "notes": ["The remaining notes are on the crystal's structure and ground state.", "The gap in r²SCAN is typically 20 to 30% too narrow, by our tests."], "caution": "Some of these results are doubtful; see the notes after them.", "values": {"gap_slope_with_pressure_meV_per_GPa": -3.4, "gap_slope_with_log_volume_eV": 0.07, "least_direct_gap_slope_with_log_volume_eV": 0.81, "hydrostatic_bulk_modulus_GPa": 20.0}, "structure": {"cell": {"a": 14.981, "b": 6.766, "c": 11.95, "beta": 119.25}, "sites": [["Na", "8f", 0.1081, 0.2193, 0.0402], ["B", "8f", 0.1175, 0.2824, 0.3501], ["Se", "4e", 0, 0.4795, 0.25], ["Se", "8f", 0.0868, 0.003, 0.2753], ["Se", "8f", 0.1227, 0.3172, 0.5224], ["Se", "8f", 0.2378, 0.3886, 0.3323]], "relaxed_in": "r²SCAN", "starting_structure": "a measured one from the Crystallography Open Database"}, "ground_state": {"method": "r²SCAN", "program": "dft", "energy_above_hull_meV_per_atom": 0, "band_gap_eV": 1.84, "magnetic_order": "none"}, "notes_on_the_results": {"notes": ["With 2% less and more volume (steps of 0.02 in ln V), and the shape and atoms relaxed, the pressure changes by +0.44 and −0.36 GPa, which is a bulk modulus of 20.0 GPa. Each 1% of volume changes a by 0.23%, b by 0.45% and c by 0.41%, and the angles too.", "The r²SCAN gap changes by −2 meV when squeezed and by 0 meV when stretched, so dE/d ln V is 0.07 eV and dE/dP is −3.4 meV per GPa. The two sides differ, so that slope is rough.", "The least direct gap changes by −18 meV when squeezed and by +15 meV when stretched, so its dE/d ln V is 0.81 eV and its dE/dP is −40.7 meV per GPa.", "A slope of under 1 eV in the volume is within the method's error, so even its sign is unsure."]}, "run_times": {"this_property": ["r²SCAN relaxation in a fixed cell, 9 runs (22 atoms, 72 k-points): from 21 s (3 steps) to 58 s (8 steps) on 16 vCPUs (AMD EPYC), summing to 6.0 min.", "r²SCAN single point with band energies, 3 runs (22 atoms, 24 k-points): from 13 s (bands at 28 k-points) to 34 s (bands at 51 k-points) on 16 vCPUs (AMD EPYC), summing to 64 s.", "Together these used 1.9 vCPU-hours."]}}